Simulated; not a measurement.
{"formula": "ZnSnSi2O6", "space_group": "C2/c", "property": "effective masses", "method": {"name": "r²SCAN without spin–orbit coupling or phonons, as the bare bands' conductivity masses, averaged over each edge's carriers at 300 K", "program": "The DFT code and BoltzTraP2 26.3.1", "known_error": "We have no test on bands as narrow as its holes', whose masses depend strongly on the functional, and whose real carriers often hop as small polarons, while in our tests the electrons' masses of 12 semiconductors were 8% off HSE06's."}, "notes": ["A carrier's mass is the harmonic mean over directions.", "The distance to the next band is the least at one k-point, among the states within 0.1 eV of the edge.", "Coordinates of k are in the reciprocal axes of the conventional cell.", "The remaining notes are on the crystal's structure and ground state.", "The gap in r²SCAN is typically 20 to 30% too narrow, by our tests."], "caution": "Some of these results are doubtful; see the notes after them.", "values": {"electron_mass_mₑ": 1.5, "electron_masses_by_direction_mₑ": {"at 19° from c": 0.91, "at 19° from the normal to the bc plane": 2.1, "along b": 2.1}, "electron_density_of_states_mass_mₑ": 3.0, "effective_density_of_conduction_states_at_300_K_per_cm3": 1.3e+20, "conduction_bottom_at": "near k = (0.75, 0, −0.04)", "distance_to_the_next_conduction_band_eV": 0.16, "hole_mass_mₑ": 5.3, "hole_masses_by_direction_mₑ": {"at 3° from c": 2.2, "at 3° from the normal to the bc plane": 19, "along b": 22}, "hole_density_of_states_mass_mₑ": 5.6, "effective_density_of_valence_states_at_300_K_per_cm3": 3.3e+20, "valence_top_at": "Γ", "distance_to_the_next_valence_band_eV": 0.46}, "structure": {"cell": {"a": 10.816, "b": 9.629, "c": 5.438, "beta": 110.21}, "sites": [["Zn", "4e", 0, 0.2132, 0.25], ["Sn", "4e", 0, 0.6498, 0.25], ["Si", "8f", 0.2285, 0.0944, 0.7193], ["O", "8f", 0.0905, 0.1812, 0.6179], ["O", "8f", 0.1441, 0.3071, 0.1671], ["O", "8f", 0.2278, 0.0084, 0.4586]], "relaxed_in": "r²SCAN", "starting_structure": "a calculated one from the Alexandria database"}, "ground_state": {"method": "r²SCAN", "program": "dft", "energy_above_hull_meV_per_atom": 86, "magnetic_order": "none"}, "notes_on_the_results": {"notes": ["HSE06 puts the conduction bottom at zone-boundary point k = (1, 0, 0), so the electrons' masses may differ from these."]}, "run_times": {"this_property": ["r²SCAN single point with band energies, 5 runs (20 atoms, 40 k-points): from 9 s (bands at 60 k-points) to 19 s (bands at 320 k-points) on 16 vCPUs (AMD EPYC), summing to 73 s.", "r²SCAN single point with band energies (20 atoms, 40 k-points, bands at 1 k-point): 10 s on 4 vCPUs (AMD EPYC).", "BoltzTraP2, band interpolation and Boltzmann transport (20 atoms, 4 bands, 566 irreducible k-points): 4 s on 4 vCPUs (AMD EPYC).", "Together these used 20 vCPU-minutes."]}}